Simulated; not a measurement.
{"formula": "Sr2RhIr3", "space_group": "R-3m", "property": "relaxed structure and formation energy", "method": {"name": "r²SCAN", "program": "dft", "known_error": "On alloys and other crystals with few anions or none in our tests, it missed measured formation enthalpies by 0.05 eV per atom and volumes by 1.5% on average. Its competing phases and elements may have used any of our builds. Put on one zero, their energies agreed within 0.13 meV per atom in nine of ten, but about one magnetic run in fifty ended in another state."}, "notes": ["A learned potential took the relaxation's first steps, and DFT finished it. No distortion of lower symmetry was looked for, except any that an order of spins or orbitals brings, so the crystal may be unstable against one.", "The values with spin–orbit coupling rest on a further run, with no atom moved and the spins started along c. All the others leave it out.", "The hull is built from a list of measured and predicted phases of these elements, in the same method. Most of those were relaxed by a learned potential and then loosely by DFT, which in a few left the potential's cell as it was.", "In our tests the cohesive energies of 22 transition metals missed by 0.4 eV per atom on average, and a compound carries its elements' errors in proportion.", "The states at the Fermi level are averaged over about 0.1 eV.", "The formation energy is relative to fcc Sr (ferromagnetic in r²SCAN, unlike the real metal; the moments lower that metal by about 8 meV per Sr atom), fcc Rh and fcc Ir.", "Our list of phases has no other structure of this formula, so none was compared."], "caution": "Some of these results are doubtful; see the notes after them.", "values": {"formation_energy_eV_per_atom": -0.324, "energy_above_hull_meV_per_atom": 30, "cohesive_energy_eV_per_atom": 5.39, "band_gap_eV": 0.0, "states_at_fermi_level_per_eV_per_atom": 0.73, "unenhanced_sommerfeld_coefficient_mJ_per_K2_per_mol_of_atoms": 1.72, "density_g_per_cm3": 12.45, "volume_Å3_per_atom": 19.01, "magnetic_order": "antiferromagnetic", "kind_of_order_is_decided_in_this_method": false, "net_moment_μB_per_formula_unit": 0.0, "formation_energy_with_spin_orbit_eV_per_atom": -0.328, "band_gap_with_spin_orbit_eV": 0.0, "states_at_fermi_level_with_spin_orbit_per_eV_per_atom": 0.92, "dimensions_of_bonding": 3, "is_polar": false, "nearest_neighbours_Å": {"Ir–Ir": 2.69, "Rh–Ir": 2.75, "Sr–Rh": 3.16}, "neighbours": {"Sr": "3 Rh at 3.16 Å, 9 Ir (6 at 3.18 and 3 at 3.25 Å) and 4 Sr (3 at 3.31 and 1 at 3.39 Å)", "Rh": "6 Ir at 2.75 Å and 6 Sr at 3.16 Å [icosahedron]", "Ir": "4 Ir at 2.69 Å, 2 Rh at 2.75 Å and 6 Sr (4 at 3.18 and 2 at 3.25 Å) [icosahedron]"}, "lowest_mixture_of_other_formulas": [{"formula": "SrIr2", "space_group": "P4_132", "share_of_atoms": 0.75, "formation_energy_eV_per_atom": -0.379, "structure_is_from": "our own calculations"}, {"formula": "SrRh2", "space_group": "Fd-3m", "share_of_atoms": 0.25, "formation_energy_eV_per_atom": -0.278, "structure_is_from": "the Materials Project"}], "energy_above_that_mixture_meV_per_atom": 30}, "structure": {"cell": {"a": 5.382, "c": 13.64}, "sites": [["Sr", "6c", 0, 0, 0.3756], ["Rh", "3a", 0, 0, 0], ["Ir", "9d", 0.5, 0, 0.5]], "relaxed_in": "r²SCAN", "before_relaxation": {"source": "a calculated one from the Alexandria database", "space_group": "R-3m", "cell": {"a": 5.431, "c": 13.699}, "sites": [["Sr", "6c", 0, 0, 0.3755], ["Rh", "3a", 0, 0, 0], ["Ir", "9d", 0.5, 0, 0.5]]}}, "notes_on_the_results": {"notes": ["The relaxed crystal is itself among the listed phases, one from Alexandria.", "The magnetic order is undecided, since the lowest states are too close to rank with confidence. DFT often gives a metal weak moments that the real one lacks, so this one's may not be real.", "Spin–orbit coupling's change in the states at the Fermi level is so large that it may come from a sharp peak in the density of states, and is then unreliable.", "The moments vanish in a run with spin–orbit coupling, so the magnetic order that is given may exist only without it."]}, "run_times": {"relaxation_and_ground_state": ["The learned potential PET-MAD, first guess at the structure, which DFT may not use (6 atoms): 14 s on 4 vCPUs (Intel Xeon).", "r²SCAN single point, 9 runs: from 8 s (6 atoms, 108 k-points, spin-polarised) to 28 s (6 atoms, 1,024 k-points, spin-polarised) on 4 vCPUs (AMD EPYC), summing to 2.5 min.", "r²SCAN single point, 4 runs (12 atoms, spin-polarised): from 11 s to 15 s (both of those: 216 k-points, light settings) on 16 vCPUs (AMD EPYC), summing to 51 s.", "r²SCAN relaxation, 2 runs (spin-polarised): 11 s (6 atoms, 7×7×7 k-mesh, 5 steps) and 28 s (12 atoms, 512 k-points, 4 steps) on 16 vCPUs (AMD EPYC).", "r²SCAN single point with band energies (12 atoms, 512 k-points, bands at 98 k-points, spin-polarised): 28 s on 16 vCPUs (AMD EPYC).", "r²SCAN single point with density of states (12 atoms, 108 k-points, 864-point k-mesh for the density of states, spin-polarised): 22 s on 16 vCPUs (AMD EPYC).", "r²SCAN+SOC single point with density of states, 2 runs (12 atoms, 108 k-points, 864-point k-mesh for the density of states): 51 to 57 s each on 16 vCPUs (AMD EPYC).", "r²SCAN+SOC single point with density of states (12 atoms, 108 k-points, 864-point k-mesh for the density of states): 7.3 min on 16 vCPUs (AMD EPYC).", "Together these used 3.2 vCPU-hours."]}}